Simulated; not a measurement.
{"formula": "Nd2MoTe4O14", "space_group": "P-1", "property": "band gap", "method": {"name": "HSE06, without phonons or spin–orbit coupling, but for the values that name the coupling", "program": "our DFT code"}, "notes": ["HSE06's band edges were sought on its k-mesh, at points where the ground state's bands lie at or near their edges, and where its own levels pointed to a narrower gap. So a place that symmetry doesn't fix is usually taken from those bands, and is only rough.", "Real 4f levels can lie within the gap, and absorb light below it.", "Coordinates of k are in the reciprocal axes of the conventional cell.", "The remaining notes are on the crystal's structure and ground state.", "Nd is calculated as trivalent, with its 4f electrons held in the core, so their moment and levels are left out. Its PAW file is pslibrary's, regenerated with an added f projector that was set by agreement with VASP.", "The ground state's values with spin–orbit coupling are our DFT code's without it, plus the changes that VASP finds in r²SCAN, since our DFT code can't add it with our PAW files that hold 4f electrons in the core."], "structure": {"cell": {"a": 6.976, "b": 10.011, "c": 10.171, "alpha": 89.97, "beta": 72.74, "gamma": 86.74}, "sites": [["Nd", "2i", 0.1468, 0.1906, 0.4143], ["Nd", "2i", 0.2823, 0.9626, 0.713], ["Mo", "2i", 0.022, 0.4651, 0.7308], ["Te", "2i", 0.1365, 0.2283, 0.0405], ["Te", "2i", 0.2392, 0.8917, 0.2183], ["Te", "2i", 0.4254, 0.6675, 0.8707], ["Te", "2i", 0.44, 0.7083, 0.456], ["O", "2i", -0.0009, 0.9167, 0.3649], ["O", "2i", 0.0826, 0.1071, 0.1888], ["O", "2i", 0.0956, 0.3793, 0.5697], ["O", "2i", 0.1074, 0.6383, 0.1385], ["O", "2i", 0.1323, 0.386, 0.2702], ["O", "2i", 0.1903, 0.1079, 0.8966], ["O", "2i", 0.2039, 0.7931, 0.5679], ["O", "2i", 0.2101, 0.7961, 0.9033], ["O", "2i", 0.2433, 0.51, 0.7654], ["O", "2i", 0.365, 0.7342, 0.2897], ["O", "2i", 0.378, 0.0069, 0.2962], ["O", "2i", 0.4018, 0.1462, 0.5488], ["O", "2i", 0.4279, 0.2171, 0.0433], ["O", "2i", 0.4808, 0.2697, 0.3101]], "relaxed_in": "r²SCAN", "starting_structure": "a measured one from the Crystallography Open Database"}, "values": {"band_gap_eV": 4.42, "gap_type": "indirect", "valence_top_at": "zone-boundary point k = (0.5, 0.5, 0)", "conduction_bottom_at": "Γ", "least_direct_gap_eV": 4.69, "least_direct_gap_at": "near k = (0.51, 0.15, 0.09)", "band_gap_with_spin_orbit_eV": 4.4, "least_direct_gap_with_spin_orbit_eV": 4.67}, "ground_state": {"method": "r²SCAN", "program": "our DFT code", "energy_above_hull_meV_per_atom": 5, "band_gap_eV": 3.57, "band_gap_with_spin_orbit_eV": 3.55, "magnetic_order_without_4f_moments": "none"}, "notes_on_the_results": {"notes": ["The gap with spin–orbit coupling is HSE06's, less the 0.02 eV that the coupling takes from the gap in VASP's r²SCAN on this structure. That is only an estimate. The least direct gap with it is estimated in the same way. The coupling can't be added in our DFT code, since our PAW files with 4f electrons in the core are only scalar-relativistic."], "on_the_method": {"known_error": "In our tests on 35 oxides of early transition metals to which it gave over 4 eV, HSE06's gap was always wider than the measured one, mostly an edge of absorption, by 1.0 eV on average."}}, "run_times": {"this_property": ["Our DFT code, HSE06 single point with band energies (42 atoms, 12 k-points, bands at 7 k-points): 5.1 min on 32 vCPUs (Intel Xeon)."]}}